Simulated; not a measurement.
{"formula": "K3InNp2S6", "space_group": "C2/m", "property": "band gap", "method": {"name": "HSE06, without phonons or spin–orbit coupling", "program": "dft", "known_error": "We have no test on such magnets, and in our tests on four magnetic dioxides of actinides HSE06 missed the measured gap by 0.3 eV on average."}, "notes": ["The least direct gap is taken within one spin.", "HSE06's band edges were sought on its k-mesh, at points where the ground state's bands lie at or near their edges, and where its own levels pointed to a narrower gap. So a place that symmetry doesn't fix is usually taken from those bands, and is only rough.", "HSE06 with spin–orbit coupling isn't set up here for magnets.", "Spin–orbit coupling, which is left out, splits a partly filled f shell, and may change this gap markedly.", "Coordinates of k are in the reciprocal axes of the conventional cell.", "The remaining notes are on the crystal's structure and ground state.", "A partly filled 5f shell has several states in r²SCAN, and a calculation can end in one that is up to 0.1 eV per atom above the lowest, with another gap and another ranking of the magnetic orders.", "The ground state's moments on neptunium are the spins alone, without the orbital moments that spin–orbit coupling brings. The real moments on neptunium, and their order, may be quite different, or they may vanish.", "r²SCAN puts the filled 5f levels of neptunium too high and the empty ones too low, so the real gap may be much wider than r²SCAN's.", "r²SCAN+rVV10 can choose the wrong magnetic order, or give one to a crystal that really has none."], "caution": "The crystal's structure or ground state is in some doubt; see the notes after the results.", "values": {"band_gap_eV": 1.07, "gap_type": "indirect", "valence_top_at": "Γ", "conduction_bottom_at": "near k = (0.33, 1, −0.37)", "least_direct_gap_eV": 1.29, "least_direct_gap_at": "Γ", "band_gap_with_spin_orbit_eV": null}, "structure": {"cell": {"a": 7.071, "b": 12.25, "c": 7.617, "beta": 108.06}, "sites": [["K", "2a", 0, 0, 0], ["K", "4g", 0, 0.3325, 0], ["In", "2d", 0, 0.5, 0.5], ["Np", "4h", 0, 0.1665, 0.5], ["S", "4i", 0.2481, 0, 0.7039], ["S", "8j", 0.2719, 0.1601, 0.2961]], "relaxed_in": "r²SCAN+rVV10", "starting_structure": "a calculated one from the Alexandria database"}, "ground_state": {"method": "r²SCAN+rVV10", "program": "dft", "energy_above_hull_meV_per_atom": 37, "band_gap_eV": 0.24, "band_gap_with_spin_orbit_eV": 0.0, "magnetic_order": "ferromagnetic", "kind_of_order_is_decided_in_this_method": false}, "notes_on_the_results": {"notes": ["Both edges belong to the majority spin.", "The remaining notes are on the crystal's structure and ground state.", "The magnetic order is undecided, since the lowest states are too close to rank with confidence."]}, "run_times": {"this_property": ["HSE06 single point with band energies, 2 runs (12 atoms, 3×3×3 k-mesh, bands at 7 k-points, spin-polarised): 2.8 to 4.7 min each on 16 vCPUs (AMD EPYC).", "PBEsol+U single point, 2 runs (12 atoms, 8 k-points, spin-polarised): 10 to 97 s each on 4 vCPUs (Intel Xeon).", "PBEsol+U search for the lowest filling of the orbitals (12 atoms, 8 k-points, spin-polarised, light settings): 3.1 min on 4 vCPUs (Intel Xeon).", "Together these used 2.3 vCPU-hours."]}}